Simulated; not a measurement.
{"formula": "CsGdP4O12", "space_group": "P2_1/c", "property": "phonon spectrum", "method": {"name": "harmonic phonons by finite displacements in r²SCAN", "program": "The DFT code for the forces and phonopy 4.13 for the interpolation, with our own scripts for the force constants and sums", "known_error": "In our tests of r²SCAN on magnetic insulators, mostly with a U, the highest optical frequency at Γ, without any longitudinal shift, was typically 1% from the measured one and at worst 35% (17 crystals), and the entropy, which lacks the spins' part, up to 22% too low (4)."}, "notes": ["The force constants are from frozen waves at 8 distinct wavevectors, on a superlattice that is at least 17 Å across.", "The LO–TO splitting is from Born charges and ε∞ found by perturbation theory with PBEsol, on the crystal as relaxed in PBEsol, so the longitudinal modes and the highest frequency are less sure than the rest.", "The optical frequencies at Γ are without the shift of the longitudinal modes.", "The sums over the modes are given whether or not the crystal survives to each temperature, and leave out anharmonicity, thermal expansion and the spins' part.", "An instability between the calculated wavevectors could be missed, as could a weak one to a uniform strain.", "The Debye temperature is that of a Debye spectrum with the same mean frequency, and can lie far from the usual one, which rests on the sound waves.", "The dispersion's lines are in the reciprocal axes of the conventional cell, and run from Γ up to the wave that doubles the primitive cell. A point with * is interpolated, which is least sure for the lowest branches, and can make a real mode imaginary. At ζ = 0 the longitudinal modes have their shift for that direction. Only the lowest and the highest modes are listed, and … stands for the rest.", "Wavevectors q are in the reciprocal axes of the conventional cell.", "The remaining notes are on the crystal's structure and ground state.", "The gap in r²SCAN is typically 20 to 30% too narrow, by our tests.", "r²SCAN can choose the wrong magnetic order, or give one to a crystal that really has none."], "caution": "The crystal's structure or ground state is in some doubt; see the notes after the results.", "values": {"has_imaginary_modes": false, "highest_frequency_cm-1": 1329, "optical_frequencies_at_gamma_cm-1": [45, 46, 47, 52, 57, 60, 62, 62, 67, 68, 74, 75, 76, 84, 88, 89, 91, 92, 97, 104, 106, 109, 111, 111, 113, 118, 118, 125, 127, 128, 129, 131, 132, 137, 142, 144, 152, 153, 155, 158, 158, 160, 165, 167, 167, 167, 168, 172, 174, 177, 178, 178, 185, 185, 190, 191, 197, 198, 203, 210, 210, 212, 215, 215, 220, 226, 233, 236, 240, 244, 251, 255, 258, 261, 275, 276, 276, 285, 286, 288, 289, 291, 293, 294, 300, 306, 307, 311, 312, 323, 333, 336, 339, 351, 355, 361, 372, 382, 388, 389, 389, 394, 395, 395, 400, 408, 409, 413, 414, 425, 431, 432, 433, 448, 452, 454, 457, 466, 468, 480, 481, 483, 491, 491, 499, 502, 506, 507, 511, 517, 526, 529, 531, 535, 536, 540, 544, 549, 551, 564, 564, 572, 579, 584, 588, 603, 605, 605, 608, 702, 706, 710, 710, 710, 718, 718, 725, 728, 730, 735, 742, 777, 787, 792, 796, 841, 841, 888, 897, 899, 903, 951, 954, 988, 989, 1005, 1019, 1031, 1035, 1036, 1036, 1072, 1078, 1086, 1086, 1092, 1093, 1109, 1113, 1122, 1122, 1146, 1149, 1153, 1164, 1164, 1187, 1228, 1230, 1230, 1237, 1237, 1237, 1244, 1245, 1247, 1249, 1251, 1259, 1266, 1300, 1318, 1322], "highest_longitudinal_frequency_at_gamma_cm-1": 1323, "frequencies_at_zone_boundary_cm-1": {"q = (0, 0, 1/2)": [37, 37, 41, 41, 47, 47, 59, 59, 63, 63, 69, 69, 73, 73, 76, 76, 78, 78, 88, 88, 92, 92, 95, 95, 109, 109, 114, 114, 117, 117, 120, 120, 131, 131, 134, 134, 144, 144, 149, 149, 153, 153, 158, 158, 160, 160, 168, 168, 172, 172, 174, 174, 178, 178, 184, 184, 188, 188, 193, 193, 203, 203, 210, 210, 213, 213, 222, 222, 228, 228, 237, 237, 247, 247, 256, 256, 267, 267, 277, 277, 285, 285, 288, 288, 293, 293, 296, 296, 307, 307, 314, 314, 325, 325, 340, 340, 355, 355, 365, 365, 384, 384, 388, 388, 397, 397, 398, 398, 411, 411, 413, 413, 427, 427, 436, 436, 452, 452, 460, 460, 469, 469, 476, 476, 494, 494, 495, 495, 499, 499, 516, 516, 521, 521, 528, 528, 539, 539, 542, 542, 558, 558, 566, 566, 576, 576, 584, 584, 604, 604, 608, 608, 703, 703, 711, 711, 717, 717, 719, 719, 730, 730, 737, 737, 786, 786, 791, 791, 856, 856, 874, 874, 933, 933, 937, 937, 1000, 1000, 1020, 1020, 1033, 1033, 1036, 1036, 1078, 1078, 1082, 1082, 1101, 1101, 1107, 1107, 1131, 1131, 1139, 1139, 1162, 1162, 1178, 1178, 1230, 1230, 1233, 1233, 1237, 1237, 1244, 1244, 1248, 1248, 1263, 1263, 1295, 1295, 1321, 1321], "q = (1/2, 0, 0)": [37, 39, 45, 45, 49, 52, 52, 54, 54, 63, 67, 69, 71, 76, 77, 78, 82, 82, 83, 85, 86, 94, 104, 104, 106, 109, 115, 115, 116, 116, 119, 123, 124, 131, 132, 137, 140, 145, 145, 145, 149, 152, 153, 158, 161, 166, 167, 167, 171, 172, 173, 180, 182, 183, 183, 184, 191, 191, 192, 197, 200, 203, 206, 207, 210, 212, 216, 219, 231, 234, 237, 241, 250, 252, 254, 254, 261, 273, 274, 278, 284, 287, 288, 290, 294, 295, 296, 297, 307, 309, 311, 312, 323, 333, 338, 339, 352, 352, 365, 368, 383, 387, 387, 387, 395, 395, 397, 403, 406, 412, 412, 414, 427, 430, 433, 436, 450, 450, 452, 459, 468, 469, 476, 483, 487, 488, 498, 498, 504, 508, 509, 511, 518, 525, 531, 533, 536, 539, 545, 547, 551, 553, 561, 571, 571, 575, 586, 590, 604, 605, 606, 608, 704, 704, 708, 712, 716, 718, 721, 724, 727, 729, 737, 739, 776, 788, 794, 797, 841, 841, 886, 892, 905, 916, 955, 959, 1002, 1003, 1013, 1015, 1031, 1034, 1034, 1038, 1074, 1078, 1086, 1088, 1088, 1093, 1111, 1114, 1123, 1125, 1146, 1148, 1154, 1165, 1175, 1184, 1228, 1229, 1230, 1235, 1237, 1240, 1242, 1243, 1255, 1256, 1257, 1259, 1294, 1309, 1310, 1324], "q = (1/2, 0, 1/2)": [40, 40, 45, 45, 50, 50, 54, 54, 60, 60, 67, 67, 73, 73, 78, 78, 87, 87, 90, 90, 94, 94, 98, 98, 104, 104, 112, 112, 114, 114, 119, 119, 126, 126, 130, 130, 137, 137, 149, 149, 155, 155, 160, 160, 164, 164, 167, 167, 170, 170, 178, 178, 183, 183, 188, 188, 189, 189, 192, 192, 195, 195, 210, 210, 216, 216, 222, 222, 226, 226, 242, 242, 250, 250, 255, 255, 268, 268, 277, 277, 285, 285, 291, 291, 292, 292, 297, 297, 307, 307, 310, 310, 331, 331, 334, 334, 357, 357, 363, 363, 386, 386, 387, 387, 396, 396, 400, 400, 408, 408, 413, 413, 430, 430, 432, 432, 453, 453, 460, 460, 465, 465, 478, 478, 491, 491, 500, 500, 505, 505, 511, 511, 522, 522, 530, 530, 531, 531, 545, 545, 555, 555, 564, 564, 577, 577, 582, 582, 605, 605, 607, 607, 703, 703, 713, 713, 715, 715, 721, 721, 733, 733, 735, 735, 785, 785, 792, 792, 856, 856, 874, 874, 929, 929, 938, 938, 995, 995, 1015, 1015, 1032, 1032, 1036, 1036, 1076, 1076, 1080, 1080, 1099, 1099, 1108, 1108, 1132, 1132, 1136, 1136, 1164, 1164, 1178, 1178, 1230, 1230, 1232, 1232, 1236, 1236, 1244, 1244, 1252, 1252, 1260, 1260, 1309, 1309, 1320, 1320], "q = (0, 1/2, 0)": [41, 41, 48, 48, 55, 55, 57, 57, 59, 59, 68, 68, 71, 71, 85, 85, 89, 89, 93, 93, 95, 95, 101, 101, 107, 107, 109, 109, 117, 117, 119, 119, 124, 124, 131, 131, 142, 142, 152, 152, 155, 155, 157, 157, 160, 160, 166, 166, 169, 169, 174, 174, 177, 177, 185, 185, 187, 187, 196, 196, 200, 200, 207, 207, 218, 218, 221, 221, 225, 225, 236, 236, 248, 248, 260, 260, 270, 270, 277, 277, 288, 288, 289, 289, 292, 292, 295, 295, 310, 310, 313, 313, 326, 326, 339, 339, 353, 353, 369, 369, 384, 384, 387, 387, 392, 392, 398, 398, 410, 410, 414, 414, 427, 427, 432, 432, 451, 451, 455, 455, 467, 467, 486, 486, 489, 489, 494, 494, 502, 502, 510, 510, 526, 526, 533, 533, 535, 535, 545, 545, 551, 551, 566, 566, 572, 572, 588, 588, 605, 605, 606, 606, 706, 706, 709, 709, 717, 717, 721, 721, 729, 729, 738, 738, 784, 784, 795, 795, 841, 841, 893, 893, 914, 914, 960, 960, 991, 991, 1010, 1010, 1034, 1034, 1037, 1037, 1079, 1079, 1083, 1083, 1091, 1091, 1118, 1118, 1120, 1120, 1149, 1149, 1157, 1157, 1178, 1178, 1228, 1228, 1237, 1237, 1239, 1239, 1246, 1246, 1248, 1248, 1256, 1256, 1300, 1300, 1326, 1326], "q = (1/2, 1/2, 0)": [44, 44, 47, 47, 55, 55, 60, 60, 67, 67, 69, 69, 75, 75, 79, 79, 84, 84, 91, 91, 94, 94, 99, 99, 101, 101, 112, 112, 120, 120, 124, 124, 129, 129, 132, 132, 138, 138, 143, 143, 153, 153, 156, 156, 161, 161, 163, 163, 168, 168, 178, 178, 182, 182, 184, 184, 187, 187, 192, 192, 201, 201, 209, 209, 217, 217, 222, 222, 230, 230, 235, 235, 251, 251, 256, 256, 267, 267, 277, 277, 287, 287, 292, 292, 292, 292, 298, 298, 309, 309, 311, 311, 327, 327, 340, 340, 351, 351, 367, 367, 385, 385, 386, 386, 394, 394, 398, 398, 410, 410, 415, 415, 428, 428, 433, 433, 452, 452, 457, 457, 466, 466, 481, 481, 487, 487, 493, 493, 503, 503, 513, 513, 524, 524, 531, 531, 535, 535, 544, 544, 551, 551, 567, 567, 572, 572, 590, 590, 605, 605, 606, 606, 707, 707, 709, 709, 717, 717, 720, 720, 729, 729, 738, 738, 784, 784, 795, 795, 841, 841, 893, 893, 907, 907, 960, 960, 991, 991, 1017, 1017, 1034, 1034, 1037, 1037, 1077, 1077, 1084, 1084, 1092, 1092, 1117, 1117, 1120, 1120, 1150, 1150, 1160, 1160, 1177, 1177, 1228, 1228, 1236, 1236, 1242, 1242, 1246, 1246, 1248, 1248, 1256, 1256, 1294, 1294, 1328, 1328], "q = (1/2, 1/2, 1/2)": [45, 45, 46, 46, 53, 53, 56, 56, 60, 60, 60, 60, 73, 73, 74, 74, 86, 86, 88, 88, 100, 100, 103, 103, 109, 109, 111, 111, 117, 117, 124, 124, 132, 132, 132, 132, 142, 142, 146, 146, 155, 155, 156, 156, 159, 159, 164, 164, 166, 166, 179, 179, 181, 181, 182, 182, 186, 186, 190, 190, 205, 205, 207, 207, 217, 217, 218, 218, 231, 231, 241, 241, 253, 253, 255, 255, 269, 269, 274, 274, 288, 288, 289, 289, 295, 295, 296, 296, 310, 310, 311, 311, 329, 329, 332, 332, 359, 359, 362, 362, 385, 385, 386, 386, 393, 393, 400, 400, 411, 411, 413, 413, 430, 430, 432, 432, 454, 454, 459, 459, 468, 468, 468, 468, 491, 491, 496, 496, 509, 509, 509, 509, 526, 526, 530, 530, 535, 535, 542, 542, 558, 558, 558, 558, 577, 577, 583, 583, 605, 605, 606, 606, 707, 707, 710, 710, 717, 717, 721, 721, 733, 733, 733, 733, 787, 787, 791, 791, 859, 859, 861, 861, 937, 937, 940, 940, 1000, 1000, 1009, 1009, 1035, 1035, 1037, 1037, 1078, 1078, 1081, 1081, 1098, 1098, 1104, 1104, 1137, 1137, 1138, 1138, 1164, 1164, 1175, 1175, 1231, 1231, 1231, 1231, 1240, 1240, 1245, 1245, 1253, 1253, 1255, 1255, 1300, 1300, 1325, 1325], "q = (0, 1/2, 1/2)": [45, 45, 45, 45, 53, 53, 54, 54, 63, 63, 71, 71, 74, 74, 77, 77, 83, 83, 92, 92, 97, 97, 100, 100, 101, 101, 114, 114, 120, 120, 124, 124, 129, 129, 140, 140, 144, 144, 145, 145, 152, 152, 154, 154, 161, 161, 165, 165, 170, 170, 172, 172, 176, 176, 181, 181, 189, 189, 192, 192, 199, 199, 210, 210, 215, 215, 218, 218, 229, 229, 238, 238, 253, 253, 254, 254, 274, 274, 274, 274, 288, 288, 290, 290, 293, 293, 294, 294, 310, 310, 313, 313, 329, 329, 333, 333, 360, 360, 363, 363, 384, 384, 388, 388, 394, 394, 397, 397, 412, 412, 412, 412, 431, 431, 432, 432, 455, 455, 460, 460, 465, 465, 472, 472, 491, 491, 493, 493, 504, 504, 510, 510, 523, 523, 527, 527, 537, 537, 551, 551, 557, 557, 560, 560, 579, 579, 581, 581, 605, 605, 607, 607, 706, 706, 711, 711, 718, 718, 719, 719, 732, 732, 734, 734, 789, 789, 790, 790, 857, 857, 863, 863, 931, 931, 955, 955, 993, 993, 1009, 1009, 1035, 1035, 1037, 1037, 1080, 1080, 1081, 1081, 1099, 1099, 1103, 1103, 1136, 1136, 1140, 1140, 1162, 1162, 1176, 1176, 1230, 1230, 1231, 1231, 1244, 1244, 1244, 1244, 1248, 1248, 1254, 1254, 1296, 1296, 1328, 1328]}, "dispersion_cm-1": {"(ζ, 0, 0)": {"ζ = 0": [0, 0, 0, 44, 46, 47, 53, 57, 60, 62, 63, 67, 69, 74, 75, 76, 86, "…", 1266, 1284, 1300, 1318, 1322], "ζ = 1/4*": [25, 26, 40, 44, 45, 47, 52, 54, 55, 63, 67, 70, 71, 72, 74, "…", 1264, 1288, 1305, 1314, 1324], "ζ = 1/2": [37, 39, 45, 45, 49, 51, 52, 53, 54, 63, 67, 69, 71, 76, 77, "…", 1259, 1294, 1309, 1310, 1324]}, "(0, ζ, 0)": {"ζ = 0": [0, 0, 0, 44, 46, 48, 53, 57, 61, 62, 63, 67, 69, 74, 75, 76, 84, "…", 1266, 1278, 1318, 1320, 1322], "ζ = 1/4*": [25, 35, 42, 46, 48, 50, 53, 57, 60, 63, 64, 67, 69, 74, 78, "…", 1263, 1286, 1311, 1323, 1326], "ζ = 1/2": [41, 41, 47, 47, 55, 55, 57, 57, 59, 59, 68, 68, 71, 71, 85, 85, 89, 89, 93, 93, 95, 95, 101, 101, 107, 107, 109, 109, 117, 117, "…", 1246, 1246, 1248, 1248, 1256, 1256, 1300, 1300, 1326, 1326]}, "(0, 0, ζ)": {"ζ = 0": [0, 0, 0, 44, 46, 47, 53, 57, 60, 62, 62, 67, 69, 74, 75, 76, 87, "…", 1266, 1287, 1300, 1320, 1322], "ζ = 1/4*": [22, 26, 41, 44, 44, 47, 51, 57, 58, 62, 63, 68, 69, 70, 76, "…", 1265, 1290, 1299, 1320, 1322], "ζ = 1/2": [37, 37, 41, 41, 47, 47, 59, 59, 63, 63, 69, 69, 73, 73, 76, 76, 78, 78, 88, 88, 92, 92, 95, 95, 109, 109, 114, 114, 117, 117, "…", 1244, 1244, 1248, 1248, 1263, 1263, 1295, 1295, 1321, 1321]}}, "density_of_states": {"bin_width_cm-1": 100, "percent_of_modes": [11, 17, 13, 9, 9, 9, 2, 7, 2, 3, 6, 5, 6, 1]}, "mean_frequency_cm-1": 504, "mean_frequency_by_element_cm-1": {"Cs": 65, "Gd": 135, "P": 638, "O": 527}, "debye_temperature_of_the_mean_frequency_K": 967, "widest_gap_cm-1": 94, "branch_groups": [{"branches": 88, "range_cm-1": [0, 300], "kinetic_energy_percent": {"O": 59, "P": 14, "Cs": 14, "Gd": 13}}, {"branches": 4, "range_cm-1": [306, 314], "kinetic_energy_percent": {"O": 92}}, {"branches": 4, "range_cm-1": [322, 342], "kinetic_energy_percent": {"O": 91}}, {"branches": 4, "range_cm-1": [350, 375], "kinetic_energy_percent": {"O": 88, "P": 11}}, {"branches": 12, "range_cm-1": [382, 416], "kinetic_energy_percent": {"O": 79, "P": 20}}, {"branches": 4, "range_cm-1": [424, 436], "kinetic_energy_percent": {"O": 81, "P": 19}}, {"branches": 32, "range_cm-1": [448, 592], "kinetic_energy_percent": {"O": 73, "P": 26}}, {"branches": 4, "range_cm-1": [603, 608], "kinetic_energy_percent": {"O": 77, "P": 23}}, {"branches": 12, "range_cm-1": [702, 742], "kinetic_energy_percent": {"O": 53, "P": 47}}, {"branches": 4, "range_cm-1": [776, 798], "kinetic_energy_percent": {"P": 62, "O": 38}}, {"branches": 8, "range_cm-1": [840, 966], "kinetic_energy_percent": {"O": 82, "P": 18}}, {"branches": 8, "range_cm-1": [987, 1040], "kinetic_energy_percent": {"O": 83, "P": 17}}, {"branches": 16, "range_cm-1": [1072, 1187], "kinetic_energy_percent": {"O": 76, "P": 24}}, {"branches": 12, "range_cm-1": [1227, 1266], "kinetic_energy_percent": {"O": 55, "P": 45}}, {"branches": 4, "range_cm-1": [1277, 1329], "kinetic_energy_percent": {"O": 55, "P": 45}}], "zero_point_energy_meV_per_atom": 93.8, "vibrational_free_energy_meV_per_atom": {"50 K": 93, "100 K": 92, "200 K": 83, "298 K": 67, "600 K": -10, "1000 K": -164}, "vibrational_entropy_J_per_K_mol_atoms": {"50 K": 1.8, "100 K": 5.3, "200 K": 12.1, "298 K": 17.8, "600 K": 31.0, "1000 K": 42.5}, "isochoric_heat_capacity_J_per_K_mol_atoms": {"50 K": 3.3, "100 K": 7.2, "200 K": 12.6, "298 K": 16.0, "600 K": 21.3, "1000 K": 23.4}, "isochoric_specific_heat_at_298_K_J_per_g_K": 0.477, "mean_on_site_force_constant_N_per_m": {"Cs": 39, "Gd": 218, "P": 1025, "O": 384}, "rms_displacement_along_one_axis_at_298_K_Å": {"Cs": 0.131, "Gd": 0.072, "P": 0.076, "O": 0.101}, "rms_displacement_along_one_axis_at_0_K_Å": {"Cs": 0.047, "Gd": 0.031, "P": 0.041, "O": 0.059}, "rms_displacement_by_axis_at_298_K_Å": {"Cs": {"a": 0.141, "b": 0.146, "c": 0.117}, "Gd": {"a": 0.072, "b": 0.07, "c": 0.072}, "P": {"a": 0.077, "b": 0.075, "c": 0.074}, "O": {"a": 0.101, "b": 0.102, "c": 0.101}}}, "structure": {"cell": {"a": 10.361, "b": 8.957, "c": 12.936, "beta": 123.73}, "sites": [["Cs", "4e", 0.222, 0.0635, 0.0407], ["Gd", "4e", 0.3167, 0.7266, 0.8189], ["P", "4e", 0.0311, 0.0279, 0.2862], ["P", "4e", 0.1994, 0.6071, 0.0266], ["P", "4e", 0.3273, 0.174, 0.3676], ["P", "4e", 0.3876, 0.0926, 0.7422], ["O", "4e", 0.0426, 0.5434, 0.9055], ["O", "4e", 0.0775, 0.583, 0.7263], ["O", "4e", 0.125, 0.5963, 0.2937], ["O", "4e", 0.1599, 0.1581, 0.3478], ["O", "4e", 0.1618, 0.7095, 0.0971], ["O", "4e", 0.2678, 0.0485, 0.5998], ["O", "4e", 0.2797, 0.207, 0.7582], ["O", "4e", 0.2985, 0.665, 0.9856], ["O", "4e", 0.3721, 0.0324, 0.3355], ["O", "4e", 0.4232, 0.5396, 0.3235], ["O", "4e", 0.4305, 0.2454, 0.4909], ["O", "4e", 0.4816, 0.6778, 0.7455]], "relaxed_in": "r²SCAN", "starting_structure": "a measured one from the Crystallography Open Database"}, "ground_state": {"method": "r²SCAN", "program": "dft", "energy_above_hull_meV_per_atom": 0, "magnetic_order": "ferromagnetic", "kind_of_order_is_decided_in_this_method": false}, "notes_on_the_results": {"notes": ["The zone's boundary is listed only where a wave doubles the cell. The softest mode there has 61% of its kinetic energy on Cs, 16% on O and 13% on Gd. Cs moves furthest.", "The forces are those of its calculated ferromagnetic order at 0 K.", "The remaining notes are on the crystal's structure and ground state.", "The magnetic order is undecided, since the lowest states are too close to rank with confidence."]}, "run_times": {"this_property": ["r²SCAN single point, 488 runs (spin-polarised): from 33 s (72 atoms, 16 k-points) to 5.3 min (144 atoms, 8 k-points) on 16 vCPUs, summing to 19 h.", "PBEsol single point, 2 runs (72 atoms, spin-polarised): 32 s (12 k-points) and 32 s (48 k-points) on 16 vCPUs.", "PBEsol relaxation (72 atoms, 12 k-points, spin-polarised, 8 steps): 38 s on 16 vCPUs (Intel Xeon).", "PBEsol single point with band energies, 2 runs (72 atoms, 48 k-points, spin-polarised): 62 s (bands at 50 k-points) and 94 s (bands at 45 k-points) on 16 vCPUs.", "PBEsol DFPT permittivity and Born charges with their ground state (72 atoms, 12 k-points, further k-points of its own for the field's response, spin-polarised): 4.8 min on 16 vCPUs (Intel Xeon).", "phonopy, phonon spectrum and thermal properties from given force constants (72 atoms): 66 s on 4 vCPUs (Intel Xeon).", "phonopy, phonon density of states from given force constants (72 atoms): 6 s on 4 vCPUs (Intel Xeon).", "phonopy, phonon dispersion from given force constants (72 atoms): 5 s on 4 vCPUs (Intel Xeon).", "Together these used 308 vCPU-hours."]}}